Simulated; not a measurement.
{"formula": "Rb2CaZnF6", "space_group": "Fm-3m", "property": "effective masses", "method": {"name": "r²SCAN without spin–orbit coupling or phonons, as the bare bands' conductivity masses, averaged over each edge's carriers at 300 K", "program": "The DFT code and BoltzTraP2 26.3.1", "known_error": "We have no test on bands as narrow as its holes', whose masses depend strongly on the functional, and whose real carriers often hop as small polarons, while in our tests the electrons' masses of 12 semiconductors were 8% off HSE06's."}, "notes": ["The distance to the next band is the least at one k-point, among the states within 0.1 eV of the edge.", "The remaining notes are on the crystal's structure and ground state.", "The gap of a halide in r²SCAN is typically 25 to 35% too narrow, by our tests."], "values": {"electron_mass_mₑ": 0.51, "electron_density_of_states_mass_mₑ": 0.51, "effective_density_of_conduction_states_at_300_K_per_cm3": 9e+18, "conduction_bottom_at": "Γ", "distance_to_the_next_conduction_band_eV": 2.6, "hole_mass_mₑ": 3.1, "hole_density_of_states_mass_mₑ": 19, "effective_density_of_valence_states_at_300_K_per_cm3": 2.1e+21, "valence_top_at": "L", "distance_to_the_next_valence_band_eV": 0.0}, "structure": {"cell": {"a": 8.54}, "sites": [["Rb", "8c", 0.25, 0.25, 0.25], ["Ca", "4a", 0, 0, 0], ["Zn", "4b", 0.5, 0.5, 0.5], ["F", "24e", 0.2613, 0, 0]], "relaxed_in": "r²SCAN", "starting_structure": "a calculated one from the Alexandria database"}, "ground_state": {"method": "r²SCAN", "program": "dft", "energy_above_hull_meV_per_atom": 0, "magnetic_order": "none"}, "notes_on_the_results": {"notes": ["Two bands meet at the valence top, to within 5 meV."]}, "run_times": {"this_property": ["r²SCAN single point with band energies, 3 runs (10 atoms, 4×4×4 k-mesh): from 6 s (bands at 20 k-points) to 15 s (bands at 124 k-points) on 4 vCPUs, summing to 28 s.", "r²SCAN single point with band energies, 3 runs (10 atoms, 4×4×4 k-mesh): from 7 s (bands at 253 k-points) to 10 s (bands at 320 k-points) on 16 vCPUs (AMD EPYC), summing to 24 s.", "BoltzTraP2, band interpolation and Boltzmann transport (10 atoms, 3 bands, 357 irreducible k-points): 6 s on 4 vCPUs (Intel Xeon).", "Together these used 8.7 vCPU-minutes."]}}